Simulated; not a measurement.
{"formula": "Ta4AlC3", "space_group": "P6_3/mmc", "property": "a calculation that gave no result", "of": "the optical frequencies, with the atoms that move in each", "method": {"name": "lattice dynamics at Γ, starting from the crystal as relaxed in LAK", "program": "VASP 6.6.1", "in_general": "The harmonic frequencies at the zone centre of the primitive cell are calculated in the ground state's own method and magnetic order, for a metal or an insulator. They leave out the longitudinal shift, anharmonicity and the rest of the zone, so they can't show that a crystal is stable. Against 15 or more crystals' measurements, r²SCAN's and HSE06's highest frequency was typically 2 or 3% off, more if soft. Our DFT code gives the force constants, or VASP the forces on displaced atoms, from which our own scripts take them. The scripts impose the crystal's symmetry and the acoustic sum rule, and find the modes.", "caveats": ["Two forms have this group. This is β, with some Ta in trigonal prisms of C, and α is calculated apart."]}, "notes": ["Its times may leave out other runs that it had begun."], "structure": {"cell": {"a": 3.106, "c": 24.735}, "sites": [["Ta", "4f", "1/3", "2/3", 0.0546], ["Ta", "4f", "1/3", "2/3", 0.6594], ["Al", "2c", "1/3", "2/3", 0.25], ["C", "2a", 0, 0, 0], ["C", "4e", 0, 0, 0.1103]], "relaxed_in": "LAK", "starting_structure": "a calculated one from the Materials Project"}, "notes_on_the_results": {"notes": ["The electrons did not reach self-consistency in VASP."]}, "run_times": {"this_calculation": ["VASP, LAK forces in one displaced cell for Γ phonons, 8 runs (16 atoms, 512 k-points): 35 min to 1.7 h each on 16 vCPUs, summing to 9.1 h.", "VASP, LAK forces in one displaced cell for Γ phonons, with its SCF unconverged (16 atoms, 512 k-points): 1.8 h on 16 vCPUs (Intel Xeon).", "Together these used 175 vCPU-hours."]}}